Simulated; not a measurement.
{"formula": "TlAlMo2O8", "space_group": "P-3m1", "property": "infrared spectrum", "method": {"name": "r²SCAN, from the harmonic vibrations at Γ and the Born charges", "program": "dft", "known_error": "In our tests of r²SCAN on 200 measured infrared and Raman lines of 41 crystals, half of the frequencies were within 1.6% and nine in ten within 7%, soft ones worst, but no intensity was compared with a measurement."}, "notes": ["By symmetry, the optical modes are 4A1g + 5Eg, seen in Raman spectra alone; 5A2u + 6Eu, seen in infrared spectra alone; and A1u + A2g, seen in neither.", "Only a few kinds of bond are examined in naming a mode's motion, so it may also stretch others.", "The lines are at their harmonic, transverse frequencies, and a negative one is imaginary. Stability away from Γ wasn't calculated. Intensities are areas, averaged over directions and for a mole of the formula as it's written. A relative one has the largest as 100, and is null where symmetry forbids the line. Brackets give the direction of the field that is absorbed. Only the main shares of the kinetic energy are given.", "The values leave out spin–orbit coupling.", "The remaining notes are on the crystal's structure and ground state.", "In a wide-gap oxide of Ti, V, Nb, Ta, Mo or W, the gap in r²SCAN is typically 0 to 15% below the measured edge of absorption, by our tests."], "caution": "Some of these results are doubtful; see the notes after them.", "structure": {"cell": {"a": 5.566, "c": 7.362}, "sites": [["Tl", "1a", 0, 0, 0], ["Al", "1b", 0, 0, 0.5], ["Mo", "2d", "1/3", "2/3", 0.2738], ["O", "2d", "1/3", "2/3", 0.0397], ["O", "6i", 0.1582, 0.8418, 0.3491]], "relaxed_in": "r²SCAN", "starting_structure": "a calculated one from the Materials Project"}, "values": {"infrared_active_lines": 11, "strongest_line_cm-1": 870, "its_intensity_km_per_mol": 4622, "total_intensity_km_per_mol": 9591, "highest_polar_longitudinal_frequency_cm-1": 1004, "lines": [{"frequency_cm-1": -22, "symmetry": "A2g", "relative_intensity": null, "raman_active": false, "kinetic_energy": "O 100%"}, {"frequency_cm-1": 39, "symmetry": "Eu (⊥ c)", "relative_intensity": 0, "raman_active": false, "kinetic_energy": "Tl 62%, Mo 19%, O 16%"}, {"frequency_cm-1": 49, "symmetry": "Eg", "relative_intensity": null, "raman_active": true, "kinetic_energy": "O 76%, Mo 24%"}, {"frequency_cm-1": 66, "symmetry": "A2u (∥ c)", "relative_intensity": 1, "raman_active": false, "kinetic_energy": "Tl 63%, Mo 20%, O 16%"}, {"frequency_cm-1": 160, "symmetry": "Eg", "relative_intensity": null, "raman_active": true, "kinetic_energy": "O 68%, Mo 32%"}, {"frequency_cm-1": 163, "symmetry": "Eu (⊥ c)", "relative_intensity": 0, "raman_active": false, "kinetic_energy": "O 98%"}, {"frequency_cm-1": 166, "symmetry": "A1g", "relative_intensity": null, "raman_active": true, "kinetic_energy": "Mo 78%, O 22%"}, {"frequency_cm-1": 175, "symmetry": "A1u", "relative_intensity": null, "raman_active": false, "kinetic_energy": "O 100%"}, {"frequency_cm-1": 297, "symmetry": "A2u (∥ c)", "relative_intensity": 0, "raman_active": false, "kinetic_energy": "O 59%, Mo 26%, Al 15%"}, {"frequency_cm-1": 299, "symmetry": "Eu (⊥ c)", "relative_intensity": 3, "raman_active": false, "kinetic_energy": "O 90%"}, {"frequency_cm-1": 345, "symmetry": "Eg", "relative_intensity": null, "raman_active": true, "kinetic_energy": "O 76%, Mo 24%"}, {"frequency_cm-1": 349, "symmetry": "Eu (⊥ c)", "relative_intensity": 34, "raman_active": false, "kinetic_energy": "O 68%, Al 22%"}, {"frequency_cm-1": 373, "symmetry": "Eg", "relative_intensity": null, "raman_active": true, "kinetic_energy": "O 99%"}, {"frequency_cm-1": 392, "symmetry": "A1g", "relative_intensity": null, "raman_active": true, "kinetic_energy": "O 97%"}, {"frequency_cm-1": 424, "symmetry": "Eu (⊥ c)", "relative_intensity": 15, "raman_active": false, "kinetic_energy": "Al 61%, O 22%, Mo 17%"}, {"frequency_cm-1": 463, "symmetry": "A2u (∥ c)", "relative_intensity": 21, "raman_active": false, "kinetic_energy": "Al 76%, O 23%"}, {"frequency_cm-1": 810, "symmetry": "Eg", "relative_intensity": null, "raman_active": true, "kinetic_energy": "O 81%, Mo 19%", "motion": "stretches Mo–O"}, {"frequency_cm-1": 870, "symmetry": "Eu (⊥ c)", "relative_intensity": 100, "raman_active": false, "kinetic_energy": "O 83%, Mo 16%", "motion": "stretches Mo–O"}, {"frequency_cm-1": 892, "symmetry": "A2u (∥ c)", "relative_intensity": 29, "raman_active": false, "kinetic_energy": "O 81%, Mo 19%", "motion": "stretches Mo–O"}, {"frequency_cm-1": 946, "symmetry": "A1g", "relative_intensity": null, "raman_active": true, "kinetic_energy": "O 83%, Mo 17%", "motion": "stretches Mo–O"}, {"frequency_cm-1": 992, "symmetry": "A2u (∥ c)", "relative_intensity": 2, "raman_active": false, "kinetic_energy": "O 98%", "motion": "stretches Mo–O"}, {"frequency_cm-1": 1013, "symmetry": "A1g", "relative_intensity": null, "raman_active": true, "kinetic_energy": "O 98%", "motion": "stretches Mo–O"}]}, "ground_state": {"method": "r²SCAN", "program": "dft", "energy_above_hull_meV_per_atom": 0, "magnetic_order": "none"}, "notes_on_the_results": {"notes": ["The Born charges, as means over directions and each element's atoms, are 1.75 for Tl, 4.60 for Al, 3.73 for Mo and −1.73 for O. A line's dipole needn't follow from the mean Born charges, since their principal values run from −3.65 to −0.75 for O.", "The lowest vibration at Γ, at 22i cm⁻¹, is too near zero to tell whether the crystal would distort."]}, "run_times": {"this_property": ["r²SCAN DFPT Γ-point phonons, permittivity and Born charges with their ground state (12 atoms, 48 k-points, further k-points of its own for the field's response): 17 s on 16 vCPUs (Intel Xeon)."]}}